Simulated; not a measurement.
{"material": "amorphous SiO₂/largely crystalline HfO₂ with an oxide layer of Pa", "family": "dipole layers between amorphous silica and largely crystalline hafnia", "design": {"dopant": "Pa", "codopant": null, "share": 50}, "added_cations_1e14_per_cm2": {"Pa": 7.26}, "method": "Learned potentials made this structure. NEP89 quenched the two films, and PET-MAD relaxed them, and then, with every mass set to 25 u, melted the middle of the stack at 5000 K, held it at 3200 K for 4.5 ps, cooled it to 1400 K in 9 ps and then to 100 K, and relaxed it. r²SCAN at 500 eV (PAW, Γ point, dipole correction) then relaxed it for up to 12 steps, towards 0.12 eV/Å. Atoms tagged 0 stayed where the potentials put them, and those tagged 2 moved as one body. The undoped stacks' and crystalline oxides' values were calculated beforehand in the DFT code, with the same PAW files. A threshold shift is the vacuum step of a blank, which is the same stack with a layer of HfO₂, less this stack's.", "check_against_measurements": "This method missed its check: for six elements, differences between mean shifts were 0.32 V off, where 0.25 was allowed and predicting no change gives 0.44. That supports a large change's direction, and not its size. The other quantities are unchecked. No measured shift was compared for Pa.", "limits": "There is no silicon channel, gate metal or fixed charge, and the layer was put at the interface by hand. The potentials have no explicit long-range electrostatics. PET-MAD's energies favour large dipoles more than r²SCAN's do, so it probably exaggerates differences between layers. The slab's free faces can set its gap. The melt's height is fixed by an assumed volume for each oxide, which the added thickness mostly repeats.", "note": "This is one small glass. Its step scatters from glass to glass by 0.6 to 1.2 V, depending on the layer, so only the mean of many is a prediction. A state's shares are as the DFT code divides it among the atoms, and another division would give other shares.", "zero_of_the_shifts": "The blank only adds HfO₂ to HfO₂, which should shift nothing, yet its vacuum step lies 0.26 ± 0.05 V from that of the stack with no layer, for an unknown cause. So the zero of these shifts is unsure by about that much, and those from the blank were mostly more negative than the measured ones.", "threshold_shift_of_all_cells_V": {"mean": -0.263, "standard_error": 0.056, "cells": 127, "mean_from_the_stack_with_no_layer": 0.001}, "r2SCAN": {"vacuum_step_hafnia_less_silica_eV": -1.802, "slab_gap_eV": 3.188, "highest_filled_state_shares": {"O": 0.88, "Si": 0.0, "Hf": 0.01, "Pa": 0.11}, "lowest_empty_state_shares": {"O": 0.1, "Si": 0.0, "Hf": 0.0, "Pa": 0.89}, "threshold_shift_V": -0.197, "largest_force_left_eV_per_angstrom": 0.758, "dopants": {"Pa": {"effective_coordination_number": 5.34, "oxygen_bond_angstrom": 2.17, "share_of_its_oxygens_on_Si": 0.23, "share_of_its_oxygens_on_Hf": 0.48}}, "Si_O_Si_bridges": 44, "oxygens_on_one_Si": 8, "O_O_bonds": 0}, "HSE06_on_that_structure": {"vacuum_step_hafnia_less_silica_eV": -1.884, "slab_gap_eV": 4.588}, "structure_from_the_learned_potentials": {"cell_angstrom": [10.5, 10.5, 30.0], "elements": "O O O O Si O O Si O O O Si O O Si O O Si O O O O O O O O O O Si O Si O Si O O Si O Si O O O O Si O Si O O Si O O Si Si Si O O Si O O O O O Si Si O Si Si O Si Si Si O O O O O O O O O O O Hf Hf O Hf Hf O O O O O O O O O O O O O Hf O Hf O Hf O O O Hf O O O O Hf O O O O O Hf O Hf O Hf Hf Hf Hf Hf Hf Hf Hf O O O Hf Hf O O Hf O O O Hf O Hf O Pa O O Pa O O O O O O Pa O Pa O O O Pa Pa O O O O O Pa Pa O O", "tags": "1011110101001111001100110100100110001000100101010101011100000001010010011121111122212121112221212222221212111222111122121121111121221222222211121111111111111111111111111111", "positions_angstrom": [[1.209, 1.898, 10.077], [8.316, 8.392, 5.632], [9.619, 2.647, 14.575], [10.493, 2.548, 12.173], [0.452, 3.146, 10.77], [3.76, 3.455, 11.901], [6.318, 6.711, 5.454], [2.986, 4.782, 11.36], [1.421, 1.264, 5.707], [5.784, 1.132, 10.567], [6.534, 1.057, 6.132], [5.37, 5.598, 6.145], [3.633, 9.975, 10.29], [3.872, 5.348, 10.066], [7.276, 8.967, 11.25], [4.039, 3.421, 14.555], [9.181, 1.003, 5.774], [1.27, 0.757, 9.004], [7.545, 2.288, 12.596], [5.088, 1.446, 13.036], [0.269, 9.429, 5.908], [5.67, 9.144, 5.94], [5.929, 9.013, 10.354], [3.216, 7.625, 9.011], [2.613, 5.385, 7.748], [7.555, 7.603, 12.068], [7.86, 4.992, 8.31], [8.038, 2.604, 7.49], [2.417, 6.548, 14.05], [3.978, 0.631, 5.908], [2.709, 4.539, 6.364], [8.909, 6.075, 10.299], [2.557, 8.789, 9.967], [3.137, 3.019, 6.661], [5.168, 0.045, 8.206], [8.206, 8.943, 8.532], [1.288, 9.692, 9.472], [0.126, 0.5, 6.291], [1.202, 4.577, 5.772], [2.591, 0.856, 8.078], [7.101, 1.216, 18.387], [9.595, 8.329, 7.954], [6.825, 8.054, 6.215], [6.626, 2.521, 15.553], [2.78, 1.459, 6.576], [7.28, 10.311, 12.181], [8.992, 4.563, 5.97], [8.774, 6.505, 11.858], [10.44, 6.802, 5.98], [6.295, 5.298, 14.946], [10.389, 5.257, 6.453], [0.797, 8.288, 12.398], [3.793, 6.082, 8.589], [7.277, 7.336, 16.817], [9.628, 3.6, 9.958], [6.412, 1.25, 12.097], [3.939, 5.173, 5.476], [8.042, 10.459, 7.967], [7.034, 8.044, 7.844], [0.086, 0.824, 7.903], [4.993, 6.322, 7.546], [9.786, 8.22, 6.338], [7.77, 4.099, 6.96], [8.433, 9.034, 10.115], [9.235, 4.966, 9.179], [5.124, 10.336, 9.813], [6.305, 4.276, 6.302], [5.329, 0.082, 6.583], [3.838, 2.491, 13.214], [7.97, 1.132, 6.855], [10.423, 5.112, 8.087], [2.01, 8.119, 11.328], [7.434, 5.8, 19.41], [3.481, 0.738, 16.323], [5.82, 7.045, 24.492], [2.463, 1.737, 13.594], [8.336, 0.228, 14.675], [8.914, 4.6, 16.281], [4.71, 0.016, 20.868], [5.439, 9.655, 17.078], [8.583, 1.794, 22.73], [1.863, 8.791, 24.119], [4.449, 0.042, 23.019], [6.492, 3.977, 17.846], [9.697, 3.544, 23.019], [3.194, 6.873, 18.528], [5.861, 5.288, 22.536], [4.663, 3.377, 20.89], [9.496, 1.976, 18.973], [5.183, 7.012, 20.973], [8.262, 7.04, 24.545], [3.011, 0.042, 24.543], [3.334, 5.292, 22.731], [10.194, 7.152, 12.179], [0.57, 7.044, 24.491], [9.828, 3.704, 20.841], [5.82, 3.541, 24.494], [0.613, 8.79, 22.534], [3.011, 3.541, 24.546], [1.862, 5.291, 24.118], [8.262, 0.041, 24.543], [7.115, 8.79, 24.12], [2.19, 9.827, 19.994], [1.863, 1.789, 24.119], [3.831, 7.205, 14.482], [0.611, 5.292, 22.532], [9.92, 7.001, 20.901], [0.689, 8.649, 20.471], [0.677, 3.209, 16.668], [3.334, 1.793, 22.73], [8.585, 8.791, 22.73], [8.582, 5.293, 22.729], [8.506, 7.14, 18.329], [1.953, 7.049, 20.232], [7.149, 3.376, 20.376], [10.044, 8.709, 18.807], [8.262, 3.543, 24.546], [5.861, 1.784, 22.537], [0.385, 5.208, 16.699], [0.61, 1.783, 22.535], [3.297, 3.336, 19.269], [4.228, 5.222, 19.242], [7.114, 1.79, 24.121], [5.851, 8.865, 20.435], [5.999, 1.645, 20.318], [0.61, 5.387, 20.269], [0.472, 2.033, 20.385], [8.298, 3.73, 18.8], [4.448, 3.543, 23.023], [5.852, 5.147, 20.429], [3.011, 7.041, 24.544], [5.862, 8.789, 22.536], [10.086, 0.08, 20.786], [9.699, 0.042, 23.017], [7.114, 5.291, 24.121], [3.334, 8.792, 22.729], [0.571, 3.544, 24.488], [4.449, 7.044, 23.02], [5.821, 0.043, 24.492], [0.57, 0.042, 24.491], [4.428, 6.258, 16.926], [8.609, 0.002, 19.164], [2.238, 8.354, 17.388], [9.699, 7.042, 23.017], [8.518, 5.298, 12.89], [3.276, 10.392, 18.361], [1.813, 3.769, 20.571], [1.683, 5.424, 18.291], [9.656, 0.942, 13.277], [0.064, 9.718, 12.348], [1.506, 4.373, 10.816], [7.256, 0.103, 20.699], [0.587, 0.198, 14.93], [6.274, 9.18, 14.69], [1.135, 0.28, 17.4], [0.308, 9.151, 16.541], [1.44, 7.886, 13.852], [6.835, 0.28, 16.191], [1.666, 5.64, 15.182], [2.721, 5.756, 12.637], [4.553, 1.72, 18.873], [5.561, 7.569, 15.642], [1.885, 1.915, 15.732], [4.38, 8.477, 19.036], [1.993, 1.766, 19.142], [8.762, 10.029, 17.124], [7.49, 8.608, 19.27], [10.032, 7.164, 16.677], [8.002, 3.934, 14.462], [5.099, 4.069, 16.324], [9.739, 5.261, 18.653], [3.318, 3.384, 17.209]]}, "structure_after_r2SCAN": {"cell_angstrom": [10.5, 10.5, 30.0], "elements": "O O O O Si O O Si O O O Si O O Si O O Si O O O O O O O O O O Si O Si O Si O O Si O Si O O O O Si O Si O O Si O O Si Si Si O O Si O O O O O Si Si O Si Si O Si Si Si O O O O O O O O O O O Hf Hf O Hf Hf O O O O O O O O O O O O O Hf O Hf O Hf O O O Hf O O O O Hf O O O O O Hf O Hf O Hf Hf Hf Hf Hf Hf Hf Hf O O O Hf Hf O O Hf O O O Hf O Hf O Pa O O Pa O O O O O O Pa O Pa O O O Pa Pa O O O O O Pa Pa O O", "tags": "1011110101001111001100110100100110001000100101010101011100000001010010011121111122212121112221212222221212111222111122121121111121221222222211121111111111111111111111111111", "positions_angstrom": [[1.01, 1.759, 10.232], [8.316, 8.392, 5.632], [9.596, 1.828, 14.78], [10.335, 2.795, 12.36], [0.401, 3.143, 10.888], [3.862, 3.294, 11.89], [6.318, 6.711, 5.454], [3.13, 4.634, 11.299], [1.421, 1.264, 5.707], [5.821, 1.054, 10.472], [6.534, 1.057, 6.132], [5.37, 5.598, 6.145], [3.649, 9.895, 10.317], [3.939, 5.253, 10.005], [7.272, 8.92, 11.221], [4.19, 2.895, 14.634], [9.181, 1.003, 5.774], [1.27, 0.757, 9.004], [7.395, 2.262, 12.478], [5.011, 1.146, 12.916], [0.269, 9.429, 5.908], [5.67, 9.144, 5.94], [5.937, 8.91, 10.296], [3.268, 7.624, 8.928], [2.613, 5.385, 7.748], [7.646, 7.549, 11.97], [7.86, 4.992, 8.31], [8.038, 2.604, 7.49], [2.942, 6.405, 13.978], [3.978, 0.631, 5.908], [2.709, 4.539, 6.364], [9.148, 6.261, 10.152], [2.576, 8.727, 9.909], [3.137, 3.019, 6.661], [5.168, 0.045, 8.206], [8.206, 8.943, 8.532], [1.332, 9.674, 9.46], [0.126, 0.5, 6.291], [1.202, 4.577, 5.772], [2.591, 0.856, 8.078], [7.9, 0.946, 18.507], [9.595, 8.329, 7.954], [6.825, 8.054, 6.215], [7.016, 2.078, 15.386], [2.78, 1.459, 6.576], [7.156, 10.186, 12.226], [8.992, 4.563, 5.97], [8.864, 6.493, 11.735], [10.44, 6.802, 5.98], [6.689, 4.774, 14.932], [10.389, 5.257, 6.453], [1.046, 7.97, 12.384], [3.793, 6.082, 8.589], [7.781, 6.569, 16.875], [9.628, 3.65, 10.023], [6.37, 1.103, 12.017], [3.939, 5.173, 5.476], [8.042, 10.459, 7.967], [7.034, 8.044, 7.844], [0.086, 0.824, 7.903], [4.993, 6.322, 7.546], [9.786, 8.22, 6.338], [7.77, 4.099, 6.96], [8.442, 9.108, 10.114], [9.235, 4.966, 9.179], [5.13, 10.244, 9.782], [6.305, 4.276, 6.302], [5.329, 0.082, 6.583], [3.834, 2.257, 13.148], [7.97, 1.132, 6.855], [10.423, 5.112, 8.087], [2.059, 7.802, 11.146], [8.071, 5.297, 19.547], [4.129, 0.123, 16.221], [6.371, 6.365, 24.314], [2.377, 1.592, 13.458], [9.061, -0.628, 14.278], [9.725, 4.548, 15.09], [5.287, -0.695, 20.596], [6.397, 9.385, 17.011], [9.134, 1.114, 22.552], [2.414, 8.111, 23.94], [5.0, -0.638, 22.841], [7.107, 3.482, 17.935], [10.248, 2.864, 22.841], [3.726, 6.218, 18.436], [6.412, 4.608, 22.358], [5.239, 2.705, 20.75], [10.31, 1.268, 18.797], [5.646, 6.36, 20.778], [8.813, 6.36, 24.367], [3.561, -0.638, 24.365], [3.885, 4.612, 22.553], [10.263, 6.988, 12.413], [1.12, 6.364, 24.312], [10.376, 3.032, 20.616], [6.371, 2.861, 24.316], [1.163, 8.11, 22.356], [3.562, 2.861, 24.368], [2.413, 4.611, 23.94], [8.812, -0.639, 24.365], [7.666, 8.11, 23.942], [2.866, 9.009, 19.851], [2.414, 1.109, 23.941], [4.358, 7.02, 14.434], [1.162, 4.612, 22.354], [10.472, 6.326, 20.605], [1.292, 7.983, 20.316], [1.214, 2.772, 16.284], [3.884, 1.113, 22.552], [9.136, 8.111, 22.552], [9.133, 4.613, 22.55], [9.115, 6.479, 18.305], [2.533, 6.333, 20.137], [7.722, 2.768, 20.493], [10.668, 8.205, 18.656], [8.812, 2.863, 24.368], [6.412, 1.104, 22.359], [0.884, 4.754, 16.347], [1.161, 1.103, 22.356], [3.939, 2.642, 19.197], [4.756, 4.551, 19.068], [7.664, 1.11, 23.943], [6.47, 8.167, 20.256], [6.621, 1.006, 20.2], [1.104, 4.733, 19.937], [1.138, 1.354, 20.246], [8.862, 2.864, 18.906], [4.999, 2.863, 22.845], [6.442, 4.515, 20.233], [3.562, 6.361, 24.366], [6.412, 8.109, 22.358], [10.668, -0.593, 20.652], [10.25, -0.638, 22.839], [7.664, 4.611, 23.943], [3.884, 8.112, 22.551], [1.121, 2.864, 24.31], [5.0, 6.364, 22.842], [6.372, -0.637, 24.314], [1.12, -0.638, 24.312], [4.897, 5.603, 16.751], [9.202, -0.602, 19.068], [2.853, 7.782, 17.288], [10.25, 6.362, 22.839], [8.417, 5.109, 12.439], [4.021, 9.728, 18.304], [2.323, 3.146, 20.286], [2.12, 4.979, 18.059], [10.57, 0.661, 13.423], [0.523, 9.501, 12.28], [1.602, 4.244, 10.877], [7.832, -0.555, 20.579], [1.219, -0.242, 15.0], [6.884, 8.551, 14.66], [1.878, -0.316, 17.378], [0.94, 8.609, 16.506], [1.861, 7.664, 13.78], [7.674, -0.204, 15.748], [2.251, 5.444, 15.075], [3.095, 5.671, 12.541], [5.242, 1.086, 18.697], [6.084, 7.065, 15.736], [2.608, 1.405, 15.867], [5.139, 7.802, 18.663], [2.776, 0.975, 19.197], [9.371, 9.579, 16.975], [8.153, 8.004, 19.181], [10.572, 6.69, 16.659], [8.424, 3.576, 13.9], [5.71, 3.496, 16.3], [10.163, 4.476, 18.268], [3.85, 2.755, 17.181]]}, "run_times": ["melt and quench of 2 cells with the learned potential PET-MAD, 64 runs (172 atoms): 2,159 to 5,336 s each on 4 vCPUs (AMD EPYC, Intel Xeon).", "r²SCAN relaxation, 128 runs (172 atoms): 265 to 5,356 s each on 16 vCPUs (AMD EPYC, Intel Xeon).", "HSE06 single point, 4 runs (172 atoms): 489 to 1,378 s each on 16 vCPUs (AMD EPYC, Intel Xeon)."]}